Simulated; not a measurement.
{"material": "amorphous SiO₂/largely crystalline HfO₂ with an oxide layer of 75% Sc and 25% C", "family": "dipole layers between amorphous silica and largely crystalline hafnia", "design": {"dopant": "Sc", "codopant": "C", "share": 25}, "added_cations_1e14_per_cm2": {"C": 1.81, "Sc": 5.44}, "method": "Learned potentials made this structure. NEP89 quenched the two films, and PET-MAD relaxed them, and then, with every mass set to 25 u, melted the middle of the stack at 5000 K, held it at 3200 K for 4.5 ps, cooled it to 1400 K in 9 ps and then to 100 K, and relaxed it. r²SCAN at 500 eV (PAW, Γ point, dipole correction) then relaxed it for up to 12 steps, towards 0.12 eV/Å. Atoms tagged 0 stayed where the potentials put them, and those tagged 2 moved as one body. The undoped stacks' and crystalline oxides' values were calculated beforehand in the DFT code, with the same PAW files. A threshold shift is the vacuum step of a blank, which is the same stack with a layer of HfO₂, less this stack's. In trials with C alone, no chain of bonds joined the silica to the hafnia in 12 of 16 cells. The shift of such a cell is that of two separate faces with the oxide between them, and not of a bonded gate stack. About half of the carbon was free CO₂.", "check_against_measurements": "This method missed its check: for six elements, differences between mean shifts were 0.32 V off, where 0.25 was allowed and predicting no change gives 0.44. That supports a large change's direction, and not its size. The other quantities are unchecked. No measured shift was compared for C. Measured with Sc alone, in other stacks: −0.05 V for a whole film of its oxide, with fixed charge taken out (Adachi et al., ECS Transactions 11(4), 157, 2007).", "limits": "There is no silicon channel, gate metal or fixed charge, and the layer was put at the interface by hand. The potentials have no explicit long-range electrostatics. PET-MAD's energies favour large dipoles more than r²SCAN's do, so it probably exaggerates differences between layers. The slab's free faces can set its gap. The melt's height is fixed by an assumed volume for each oxide, which the added thickness mostly repeats.", "note": "This is one small glass. Its step scatters from glass to glass by 0.6 to 1.2 V, depending on the layer, so only the mean of many is a prediction. A state's shares are as the DFT code divides it among the atoms, and another division would give other shares.", "zero_of_the_shifts": "The blank only adds HfO₂ to HfO₂, which should shift nothing, yet its vacuum step lies 0.26 ± 0.05 V from that of the stack with no layer, for an unknown cause. So the zero of these shifts is unsure by about that much, and those from the blank were mostly more negative than the measured ones. This layer's mean shift is negative from the blank and positive from the stack with no layer, so the calculation doesn't show which way it moves a threshold.", "threshold_shift_of_all_cells_V": {"mean": -0.112, "standard_error": 0.085, "cells": 128, "mean_from_the_stack_with_no_layer": 0.152}, "r2SCAN": {"vacuum_step_hafnia_less_silica_eV": -0.433, "slab_gap_eV": 3.904, "highest_filled_state_shares": {"O": 0.94, "Si": 0.02, "Hf": 0.01, "C": 0.0, "Sc": 0.03}, "lowest_empty_state_shares": {"O": 0.6, "Si": 0.39, "Hf": 0.0, "C": 0.0, "Sc": 0.01}, "threshold_shift_V": -1.159, "largest_force_left_eV_per_angstrom": 0.109, "dopants": {"C": {"effective_coordination_number": 2.48, "oxygen_bond_angstrom": 1.222, "share_of_its_oxygens_on_Si": 0.0, "share_of_its_oxygens_on_Hf": 0.6}, "Sc": {"effective_coordination_number": 5.03, "oxygen_bond_angstrom": 2.077, "share_of_its_oxygens_on_Si": 0.3, "share_of_its_oxygens_on_Hf": 0.74}}, "Si_O_Si_bridges": 42, "oxygens_on_one_Si": 11, "O_O_bonds": 0}, "structure_from_the_learned_potentials": {"cell_angstrom": [10.5, 10.5, 29.0], "elements": "O O O Si O O Si O O Si Si Si O O Si Si O Si O Si O Si Si Si O O Si O Si O O O Si Si O O Si O O Si O O Si O O O O O O O O O O Si O Si Si O O Si O O O O O O O O Si O O O O O O O Hf Hf Hf Hf Hf Hf O Hf O Hf O O O O Hf O Hf O O O Hf O O Hf O O O O O O Hf Hf O O O O Hf Hf O O O O O O O O O O Hf O O O O O Hf Hf Hf Hf O Hf O Hf O O O O O Hf O C O Sc O Sc O O C Sc Sc O O O O O Sc Sc O O O", "tags": "100100001000001110111101111100100010100001000010111100110001100001110101211222212111111212221122221122111111212121212111212221212211222212121221111111111111111111111", "positions_angstrom": [[1.621, 10.3, 13.272], [1.394, 6.51, 7.389], [8.62, 4.161, 5.132], [0.35, 6.435, 10.99], [8.257, 10.079, 8.672], [5.277, 7.773, 5.604], [3.845, 8.242, 6.172], [9.301, 0.424, 6.57], [5.198, 8.356, 10.101], [4.896, 7.31, 8.882], [1.675, 0.043, 8.758], [8.517, 4.153, 8.26], [9.757, 8.275, 7.303], [2.667, 0.768, 7.72], [7.942, 9.934, 10.215], [6.948, 2.285, 11.017], [5.624, 2.529, 11.945], [6.628, 7.547, 6.458], [4.256, 5.972, 9.556], [2.504, 0.118, 11.939], [4.042, 2.167, 9.866], [6.259, 9.555, 13.919], [4.367, 3.67, 6.175], [4.711, 8.314, 11.673], [8.224, 8.64, 10.964], [10.106, 4.984, 11.19], [8.497, 4.818, 11.196], [10.343, 7.377, 12.177], [2.022, 5.938, 6.007], [6.277, 7.185, 8.024], [7.868, 9.759, 13.797], [3.202, 4.806, 6.04], [3.911, 0.792, 6.71], [8.727, 9.536, 7.221], [6.534, 2.572, 9.479], [3.847, 7.892, 7.776], [8.353, 6.042, 15.657], [3.892, 2.138, 5.752], [4.679, 3.568, 7.764], [0.535, 7.675, 8.11], [0.061, 2.708, 6.301], [8.064, 3.266, 11.622], [7.195, 4.681, 5.802], [7.486, 8.92, 6.39], [1.434, 8.998, 8.354], [0.747, 5.16, 5.29], [7.876, 4.825, 14.728], [3.81, 9.864, 5.929], [0.019, 7.1, 9.528], [7.447, 0.723, 10.991], [5.968, 8.535, 12.657], [3.065, 1.656, 12.192], [7.202, 4.192, 7.34], [10.064, 4.243, 5.952], [7.711, 5.87, 12.114], [3.478, 5.741, 10.99], [5.148, 2.332, 8.692], [7.341, 6.294, 5.741], [0.371, 0.977, 8.556], [4.057, 2.648, 11.413], [1.926, 0.094, 10.388], [2.702, 7.331, 5.417], [9.688, 4.899, 7.403], [8.979, 2.593, 8.376], [5.714, 4.137, 5.324], [1.924, 6.055, 10.9], [3.728, 4.231, 11.544], [8.116, 4.895, 9.614], [9.943, 1.676, 7.425], [4.122, 6.843, 11.985], [5.21, 1.019, 7.706], [3.681, 9.509, 11.896], [10.048, 0.823, 23.868], [8.614, 1.31, 18.751], [0.968, 1.481, 18.595], [1.299, 3.216, 21.852], [3.051, 4.634, 22.333], [1.298, 1.971, 23.44], [8.304, 7.216, 23.443], [2.987, 5.719, 18.521], [6.551, 4.635, 22.333], [6.614, 0.45, 18.422], [4.936, 1.766, 17.85], [8.207, 8.327, 19.737], [6.449, 7.181, 19.935], [5.039, 1.332, 15.77], [5.141, 5.867, 14.555], [8.31, 8.465, 21.861], [7.018, 6.393, 16.654], [1.3, 5.744, 22.053], [10.051, 9.88, 22.346], [1.302, 8.465, 21.86], [1.454, 3.057, 19.679], [10.074, 9.348, 20.043], [10.054, 8.512, 23.822], [3.05, 8.514, 23.816], [8.3, 1.969, 23.438], [3.048, 3.266, 23.808], [1.536, 4.281, 18.112], [8.198, 3.018, 19.722], [10.049, 3.265, 23.813], [4.799, 0.495, 22.049], [8.158, 9.327, 17.949], [1.543, 9.501, 18.031], [8.681, 6.578, 19.046], [4.812, 7.009, 17.987], [4.811, 8.381, 19.676], [6.646, 5.671, 18.586], [4.802, 5.748, 22.045], [3.057, 4.45, 20.201], [6.548, 3.265, 23.804], [3.175, 1.918, 19.799], [3.048, 9.882, 22.342], [5.106, 7.142, 15.961], [3.055, 6.071, 23.861], [4.811, 4.568, 18.278], [8.302, 0.492, 22.054], [10.071, 3.983, 20.09], [5.301, 3.008, 14.935], [6.448, 1.888, 19.887], [3.05, 0.825, 23.864], [6.552, 4.389, 20.247], [1.298, 0.493, 22.055], [4.797, 3.222, 21.85], [6.549, 9.883, 22.342], [6.605, 9.684, 20.177], [6.552, 6.072, 23.86], [4.866, 9.761, 18.231], [8.306, 3.216, 21.852], [8.302, 5.745, 22.049], [1.543, 10.082, 15.281], [4.814, 3.056, 19.622], [4.798, 1.971, 23.434], [4.803, 7.218, 23.44], [10.05, 6.07, 23.866], [10.051, 4.631, 22.338], [0.872, 2.062, 14.942], [1.302, 7.217, 23.444], [8.074, 4.212, 18.182], [6.553, 8.514, 23.813], [3.075, 9.688, 20.198], [4.801, 8.47, 21.857], [6.547, 0.825, 23.862], [1.472, 8.393, 19.703], [3.369, 8.389, 15.379], [1.093, 3.091, 14.441], [5.258, 0.278, 14.03], [8.26, 9.432, 15.812], [3.178, 7.17, 19.923], [6.198, 4.4, 13.91], [6.857, 0.576, 16.378], [6.157, 8.697, 15.324], [2.424, 7.581, 15.793], [10.157, 0.084, 18.167], [8.502, 7.69, 12.792], [3.021, 0.615, 16.148], [1.05, 6.707, 18.759], [9.7, 5.721, 16.434], [10.178, 10.25, 16.06], [1.305, 4.107, 13.942], [10.095, 5.337, 18.255], [3.054, 0.45, 18.376], [2.808, 6.496, 16.363], [8.574, 7.475, 14.854], [1.241, 7.982, 15.614]]}, "structure_after_r2SCAN": {"cell_angstrom": [10.5, 10.5, 29.0], "elements": "O O O Si O O Si O O Si Si Si O O Si Si O Si O Si O Si Si Si O O Si O Si O O O Si Si O O Si O O Si O O Si O O O O O O O O O O Si O Si Si O O Si O O O O O O O O Si O O O O O O O Hf Hf Hf Hf Hf Hf O Hf O Hf O O O O Hf O Hf O O O Hf O O Hf O O O O O O Hf Hf O O O O Hf Hf O O O O O O O O O O Hf O O O O O Hf Hf Hf Hf O Hf O Hf O O O O O Hf O C O Sc O Sc O O C Sc Sc O O O O O Sc Sc O O O", "tags": "100100001000001110111101111100100010100001000010111100110001100001110101211222212111111212221122221122111111212121212111212221212211222212121221111111111111111111111", "positions_angstrom": [[1.877, 10.199, 13.273], [1.394, 6.51, 7.389], [8.62, 4.161, 5.132], [0.471, 6.314, 10.901], [8.257, 10.079, 8.672], [5.277, 7.773, 5.604], [3.845, 8.242, 6.172], [9.301, 0.424, 6.57], [5.233, 8.381, 10.047], [4.896, 7.31, 8.882], [1.675, 0.043, 8.758], [8.517, 4.153, 8.26], [9.757, 8.275, 7.303], [2.667, 0.768, 7.72], [8.042, 9.9, 10.222], [6.991, 2.227, 10.983], [5.685, 2.478, 11.911], [6.628, 7.547, 6.458], [4.364, 5.951, 9.569], [2.636, 0.142, 11.916], [4.053, 2.213, 9.871], [6.624, 9.47, 13.724], [4.367, 3.67, 6.175], [4.806, 8.364, 11.626], [8.448, 8.592, 10.87], [10.192, 4.876, 11.082], [8.587, 4.768, 11.146], [10.579, 7.254, 12.117], [2.022, 5.938, 6.007], [6.277, 7.185, 8.024], [8.232, 9.595, 13.519], [3.202, 4.806, 6.04], [3.911, 0.792, 6.71], [8.727, 9.536, 7.221], [6.561, 2.52, 9.452], [3.847, 7.892, 7.776], [8.895, 5.902, 15.39], [3.892, 2.138, 5.752], [4.679, 3.568, 7.764], [0.535, 7.675, 8.11], [0.061, 2.708, 6.301], [8.09, 3.238, 11.599], [7.195, 4.681, 5.802], [7.486, 8.92, 6.39], [1.434, 8.998, 8.354], [0.747, 5.16, 5.29], [8.448, 4.707, 14.42], [3.81, 9.864, 5.929], [0.044, 7.034, 9.496], [7.52, 0.679, 10.995], [6.143, 8.466, 12.517], [3.102, 1.708, 12.188], [7.202, 4.192, 7.34], [10.064, 4.243, 5.952], [7.827, 5.829, 12.053], [3.569, 5.745, 10.99], [5.148, 2.332, 8.692], [7.341, 6.294, 5.741], [0.371, 0.977, 8.556], [4.12, 2.681, 11.425], [1.983, 0.088, 10.383], [2.702, 7.331, 5.417], [9.688, 4.899, 7.403], [8.979, 2.593, 8.376], [5.714, 4.137, 5.324], [2.014, 5.896, 10.733], [3.886, 4.272, 11.588], [8.114, 4.888, 9.602], [9.943, 1.676, 7.425], [4.059, 6.963, 11.941], [5.21, 1.019, 7.706], [3.927, 9.676, 11.812], [10.676, 0.591, 23.545], [9.203, 1.121, 18.439], [1.569, 1.233, 18.37], [1.926, 2.984, 21.529], [3.679, 4.401, 22.011], [1.926, 1.738, 23.117], [8.932, 6.983, 23.12], [3.59, 5.508, 18.23], [7.178, 4.402, 22.01], [7.196, 0.252, 18.15], [5.509, 1.569, 17.617], [8.805, 8.101, 19.426], [7.056, 6.967, 19.603], [5.563, 1.262, 15.555], [5.672, 5.823, 14.217], [8.938, 8.232, 21.538], [7.536, 6.198, 16.364], [1.928, 5.512, 21.73], [10.679, 9.647, 22.023], [1.93, 8.233, 21.537], [2.061, 2.847, 19.376], [10.69, 9.126, 19.702], [10.682, 8.279, 23.5], [3.678, 8.281, 23.493], [8.928, 1.736, 23.115], [3.676, 3.034, 23.486], [2.147, 4.061, 17.802], [8.811, 2.824, 19.406], [10.677, 3.032, 23.491], [5.427, 0.263, 21.727], [8.701, 9.136, 17.654], [2.161, 9.287, 17.608], [9.298, 6.371, 18.725], [5.351, 6.802, 17.716], [5.407, 8.163, 19.368], [7.241, 5.445, 18.276], [5.429, 5.516, 21.722], [3.674, 4.24, 19.884], [7.175, 3.032, 23.481], [3.782, 1.716, 19.524], [3.676, 9.649, 22.02], [5.626, 6.993, 15.703], [3.682, 5.838, 23.539], [5.428, 4.355, 17.972], [8.93, 0.259, 21.731], [10.682, 3.786, 19.767], [5.838, 2.972, 14.814], [7.064, 1.684, 19.602], [3.677, 0.593, 23.542], [7.177, 4.176, 19.929], [1.925, 0.261, 21.732], [5.425, 2.989, 21.527], [7.177, 9.65, 22.019], [7.208, 9.464, 19.871], [7.179, 5.839, 23.538], [5.469, 9.55, 17.925], [8.933, 2.984, 21.529], [8.93, 5.512, 21.727], [2.088, 9.801, 15.259], [5.422, 2.853, 19.336], [5.426, 1.739, 23.111], [5.431, 6.985, 23.117], [10.678, 5.837, 23.543], [10.679, 4.399, 22.015], [1.195, 2.264, 15.037], [1.929, 6.984, 23.122], [8.672, 3.999, 17.852], [7.18, 8.281, 23.491], [3.666, 9.474, 19.855], [5.429, 8.238, 21.535], [7.175, 0.592, 23.54], [2.081, 8.193, 19.352], [3.838, 8.226, 15.174], [1.483, 3.251, 14.49], [5.725, 0.263, 13.8], [8.756, 9.353, 15.563], [3.76, 6.961, 19.637], [6.714, 4.31, 13.685], [7.408, 0.446, 16.1], [6.579, 8.619, 15.124], [2.935, 7.322, 15.515], [10.706, -0.103, 17.91], [8.75, 7.615, 12.679], [3.57, 0.502, 15.918], [1.671, 6.515, 18.403], [10.254, 5.558, 16.13], [10.686, 10.082, 15.855], [1.777, 4.224, 13.934], [10.708, 5.132, 17.929], [3.667, 0.268, 18.098], [3.399, 6.242, 16.033], [9.039, 7.392, 14.689], [1.739, 7.652, 15.334]]}, "run_times": ["melt and quench of 2 cells with the learned potential PET-MAD, 64 runs (165 atoms): 2,082 to 5,912 s each on 4 vCPUs (AMD EPYC, Intel Xeon).", "r²SCAN relaxation, 128 runs (165 atoms): 123 to 1,053 s each on 16 vCPUs (AMD EPYC, Intel Xeon).", "HSE06 single point, 4 runs (165 atoms): 531 to 640 s each on 16 vCPUs (AMD EPYC, Intel Xeon)."]}